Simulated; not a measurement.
{"formula": "ZnGeN2", "space_group": "Pna2_1", "property": "point defect", "of": {"defect": "N on Zn's site"}, "method": {"name": "r²SCAN supercell at one k-point, searched from several starting structures in PBEsol, corrected for its size, and set against HSE06's band edges", "program": "VASP 6.6.1, with our DFT code for the band edges and the permittivity, and pydefect 0.10.1 for the correction", "known_error": "This sort of defect wasn't checked systematically, but donors' levels deeper than 0.1 eV were 0.4 eV from measured ones on average, and anion vacancies' 0.6 eV; formation energies were 0.5 eV off for Schottky and Frenkel pairs, nearly all in halides, and a like calculation of neutral oxygen vacancies was 0.8 eV off."}, "notes": ["Charges from +3 to −3 were calculated, in a supercell of 64 atoms whose images lie 9.9 Å apart. There, at one k-point, VASP relaxed 24 defect structures with PBEsol, and then, with r²SCAN, the best at each charge that the defect held. A relaxation stops, often at its first step in the second functional, once it is predicted to gain under 4 meV more in the first or 8 meV in the second, and that gain is counted. One that runs out of steps may have up to 50 meV left. The size correction (after Kumagai and Oba) uses a static permittivity of 9.6 to 10.5 by axis.", "The remaining notes are on the crystal's structure and ground state.", "The gap in r²SCAN is typically 20 to 30% too narrow, by our tests."], "caution": "Some of these results are doubtful; see the notes after them.", "structure": {"cell": {"a": 5.447, "b": 6.425, "c": 5.187}, "sites": [["Zn", "4a", 0.0837, 0.1245, 0], ["Ge", "4a", 0.0766, 0.6254, 0.0009], ["N", "4a", 0.0661, 0.61, 0.3596], ["N", "4a", 0.0979, 0.1403, 0.393]], "relaxed_in": "r²SCAN", "starting_structure": "a measured one from the Crystallography Open Database"}, "values": {"host_band_gap_eV": 3.25, "stable_charges": null, "transition_levels": [{"charges": "+3/+2", "above_valence_band_eV": 0.27, "below_conduction_band_eV": 2.98}, {"charges": "+2/+1", "above_valence_band_eV": 0.8, "below_conduction_band_eV": 2.45}, {"charges": "+1/0", "above_valence_band_eV": 1.68, "below_conduction_band_eV": 1.58}, {"charges": "0/-1", "above_valence_band_eV": null, "below_conduction_band_eV": null}, {"charges": "-1/-2", "above_valence_band_eV": null, "below_conduction_band_eV": null}], "formation_energy_with_fermi_level_at_valence_band_top_eV": {"+3": 5.04, "+2": 5.32, "+1": 6.12, "0": 7.79, "-1": null, "-2": 12.57, "-3": 16.63}, "formation_energy_with_fermi_level_in_mid_gap_eV": 7.74, "growth_for_these_energies": {"chemical_potentials_from_elements_at_0_K_eV": {"N": -0.67, "Zn": 0.0}, "in_equilibrium_with": ["elemental Ge", "elemental Zn"]}, "unpaired_electrons": {"+3": 0, "+2": 1, "+1": 0, "0": 1, "-1": 0, "-2": 1}, "capture_of_a_carrier": {"charge_before": 0, "captures": "hole", "zero_phonon_line_eV": 1.67, "relaxation_energy_eV": 0.63, "mean_phonon_energy_meV": 59, "huang_rhys_factor": 10.7, "classical_barrier_to_nonradiative_capture_eV": 0.43, "emission_peak_if_radiative_eV": 1.04, "emission_width_at_300_K_eV": 0.5}}, "ground_state": {"method": "r²SCAN", "program": "our DFT code", "energy_above_hull_meV_per_atom": 0, "magnetic_order": "none"}, "notes_on_the_results": {"notes": ["Aligned by the mean electrostatic potential, HSE06's valence-band top lies 0.63 eV below r²SCAN's, and its conduction-band bottom 0.28 eV above r²SCAN's, whose gap is 2.34 eV with the supercell's settings. Unless it is said below, a deep level stays put while those edges move, so its depth changes by that edge's shift.", "At a charge of +3, it has 3 N at 1.35 to 1.41 Å, where Zn had 4 N at 2.04 Å, and lies 0.7 Å off the site, and one N atom has moved 0.7 Å towards the defect's site. At a charge of +2, with one unpaired electron and 53% of the atoms' spin on one N, it has 2 N at 1.32 to 1.37 Å, where Zn had 4 N at 2.04 Å, and lies 0.6 Å off the site. At a charge of +1, it has 2 N at 1.36 Å, where Zn had 4 N at 2.04 Å, and lies 0.5 Å off the site. At a charge of 0, with one unpaired electron and 67% of the atoms' spin on one N, it has 2 N at 1.48 Å, where Zn had 4 N at 2.04 Å, and lies 0.5 Å off the site. At a charge of −1, it has 1 N at 1.25 Å, where Zn had 4 N at 2.04 Å, and lies 1.8 Å off the site.", "By these energies the crystal can't form from N₂ at 1000 K and 1 bar (−1.03 eV for N), so the growth that needs the least of that gas is taken, whether or not it is the best.", "At a charge of 0 the defect can capture a hole from the valence-band top, which frees 1.67 eV. The atoms then move, by 2.4 amu^½ Å in mass-weighted distance, and give 0.63 eV to phonons, so the emission peaks at 1.04 eV. Of that relaxation, 0.18 eV is the correction for the cell's size, mostly for the ions' polarisation beyond it. The motion and its forces are only those within the cell. By the forces that set off that motion, the phonons' mean energy is 59 meV, and so the Huang–Rhys factor is 11. That makes the band 0.46 eV wide at half its height in the cold, and 0.50 eV at 300 K. The two states' parabolas cross 0.43 eV up, which is the classical barrier to capture without light. Any error in HSE06's gap passes into these energies. Stiff modes rule the phonons' mean energy, so the Huang–Rhys factor is a lower bound. In our tests in GaN, this method's emission peaks were 0.15 to 0.9 eV too low.", "So near the valence-band top, and at so high a charge, (+3/+2) may not lie in the gap at all, given the error of the correction for the cell's size.", "A separate search, for the crystal's doping limits, found this defect lower, with a formation energy at the valence-band top of 9.58 eV at a charge of −1. So which charges are stable isn't settled, nor is any level or energy that this undercuts.", "These numbers aren't settled, and are only for information. The charges that came out stable are +3, +2, +1, 0, −1 and −2. With the Fermi level at the valence-band top, the formation energy came out at 9.82 eV at a charge of −1. Counted from the valence-band top, the runs put the level (0/−1) at 2.03 eV and the level (−1/−2) at 2.75 eV.", "The size correction reaches 2.0 eV, so the energy at a charge of +3 and −3 is less sure. The level (+3/+2) lies inside r²SCAN's own valence band, and would leave the gap if it moved with that edge to HSE06's. Its structure at a charge of −2 isn't described here, and may differ by bonds that are broken or made. Only the nearest neighbours are listed, so longer bonds may be left out. HSE06 often makes so wide a gap too narrow, by a few tenths of an eV or, in the widest, by over 2 eV, so levels may lie further from one edge or both than is given, and one just inside the true gap may be missed. The edges' error also passes into the formation energies of charged states, and of those with a shallow or localised carrier."]}, "run_times": {"this_property": ["Our DFT code, r²SCAN single point (16 atoms, 54 k-points): 8 s on 4 vCPUs (AMD EPYC).", "Our DFT code, HSE06 single point (16 atoms, 54 k-points): 57 s on 16 vCPUs (Intel Xeon).", "Our DFT code, r²SCAN single point with band energies (16 atoms, 108 k-points, bands at 4 k-points): 30 s on 4 vCPUs (Intel Xeon).", "Our DFT code, r²SCAN DFPT Γ-point phonons, permittivity and Born charges with their ground state (16 atoms, 96 k-points, 800-point k-mesh for the field's response in a reduced basis): 14 min on 16 vCPUs (AMD EPYC).", "pydefect, finite-size charge corrections, 29 runs: 2 to 3 s each on 4 vCPUs, summing to 65 s.", "Its runs, timed or not, include those on the perfect crystal, and any on an element, but not those behind its hull of competing phases."]}}